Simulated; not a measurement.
{"formula": "NiPt", "space_group": "Pm", "property": "relaxed structure and formation energy", "method": {"name": "r²SCAN", "program": "dft", "known_error": "On magnetic metals in our tests, it missed measured formation enthalpies by 0.08 eV per atom and volumes by 2% on average. Its competing phases and elements may have used any of our builds. Put on one zero, their energies agreed within 0.13 meV per atom in nine of ten, but about one magnetic run in fifty ended in another state."}, "notes": ["A learned potential took the relaxation's first steps, and DFT finished it. No distortion of lower symmetry was looked for, except any that an order of spins or orbitals brings, so the crystal may be unstable against one.", "The values with spin–orbit coupling rest on a further run, with no atom moved and the spins started along c. All the others leave it out.", "The hull is built from a list of measured and predicted phases of these elements, in the same method. Most of those were relaxed by a learned potential and then loosely by DFT, which in a few left the potential's cell as it was.", "In our tests the cohesive energies of 22 transition metals missed by 0.4 eV per atom on average, and a compound carries its elements' errors in proportion.", "The states at the Fermi level are averaged over about 0.1 eV.", "A label such as Ni1 counts that element's sites, in the structure's order.", "The formation energy is relative to ferromagnetic fcc Ni and fcc Pt.", "r²SCAN can give a metal moments that are too large, or that the real one lacks, and can choose the wrong order."], "structure": {"cell": {"a": 7.891, "b": 2.706, "c": 7.935, "beta": 109.61}, "sites": [["Ni", "1a", 0, 0, 0], ["Ni", "1a", 0.0003, 0, 0.3347], ["Ni", "1a", 0.4882, 0, 0.5057], ["Ni", "1a", 0.4991, 0, 0.8295], ["Ni", "1b", 0.257, 0.5, 0.5924], ["Ni", "1b", 0.757, 0.5, 0.4198], ["Pt", "1a", 0.5113, 0, 0.186], ["Pt", "1a", 0.9999, 0, 0.6535], ["Pt", "1b", 0.2418, 0.5, 0.2657], ["Pt", "1b", 0.255, 0.5, 0.916], ["Pt", "1b", 0.7331, 0.5, 0.7385], ["Pt", "1b", 0.7635, 0.5, 0.0888]], "relaxed_in": "r²SCAN", "before_relaxation": {"source": "a calculated one from the Alexandria database", "space_group": "Pm", "cell": {"a": 7.978, "b": 2.711, "c": 7.988, "beta": 109.74}, "sites": [["Ni", "1a", 0, 0, 0], ["Ni", "1a", 0.0013, 0, 0.3392], ["Ni", "1a", 0.4904, 0, 0.5076], ["Ni", "1a", 0.4987, 0, 0.8304], ["Ni", "1b", 0.2556, 0.5, 0.5883], ["Ni", "1b", 0.7536, 0.5, 0.4209], ["Pt", "1a", 0.5092, 0, 0.1851], ["Pt", "1a", 0.9999, 0, 0.6558], ["Pt", "1b", 0.2406, 0.5, 0.2627], ["Pt", "1b", 0.2547, 0.5, 0.9161], ["Pt", "1b", 0.737, 0.5, 0.7427], ["Pt", "1b", 0.7632, 0.5, 0.0914]]}}, "values": {"formation_energy_eV_per_atom": -0.095, "energy_above_hull_meV_per_atom": 37, "cohesive_energy_eV_per_atom": 5.26, "band_gap_eV": 0.0, "states_at_fermi_level_per_eV_per_atom": 0.77, "unenhanced_sommerfeld_coefficient_mJ_per_K2_per_mol_of_atoms": 1.8, "density_g_per_cm3": 15.84, "volume_Å3_per_atom": 13.3, "magnetic_order": "ferromagnetic", "kind_of_order_is_decided_in_this_method": true, "net_moment_μB_per_formula_unit": 1.24, "formation_energy_with_spin_orbit_eV_per_atom": -0.085, "band_gap_with_spin_orbit_eV": 0.0, "states_at_fermi_level_with_spin_orbit_per_eV_per_atom": 0.82, "dimensions_of_bonding": 3, "is_polar": true, "nearest_neighbours_Å": {"Ni–Pt": 2.53, "Ni–Ni": 2.54}, "neighbours": {"Ni1": "9 Pt at 2.59 to 2.76 Å and 3 Ni (1 at 2.65 and 2 at 2.71 Å) [cuboctahedron]", "Ni2": "5 Pt (1 at 2.53, 2 at 2.54 and 2 at 2.58 Å) and 7 Ni (2 at 2.62, 1 at 2.65 and 4 at 2.71 Å) [cuboctahedron]", "Ni3": "7 Ni (3 at 2.54, 2 at 2.71 and 2 at 2.79 Å) and 5 Pt (2 at 2.57 and 3 at 2.60 Å) [cuboctahedron]", "Ni4": "5 Ni (1 at 2.54, 2 at 2.57 and 2 at 2.71 Å) and 7 Pt at 2.58 to 2.80 Å [cuboctahedron]", "Ni5": "8 Ni (2 at 2.54, 2 at 2.57 and 4 at 2.71 Å) and 4 Pt (1 at 2.55, 1 at 2.57 and 2 at 2.62 Å) [cuboctahedron]", "Ni6": "6 Pt at 2.56 to 2.64 Å and 6 Ni (2 at 2.62, 2 at 2.71 and 2 at 2.79 Å) [cuboctahedron]", "Pt1": "4 Ni (2 at 2.57, 1 at 2.60 and 1 at 2.80 Å) and 8 Pt at 2.71 to 2.77 Å [cuboctahedron]", "Pt2": "6 Ni at 2.53 to 2.75 Å and 6 Pt (2 at 2.71, 2 at 2.72 and 2 at 2.77 Å) [cuboctahedron]", "Pt3": "7 Ni at 2.54 to 2.69 Å and 5 Pt (2 at 2.71, 2 at 2.77 and 1 at 2.81 Å) [cuboctahedron]", "Pt4": "5 Ni (1 at 2.57, 2 at 2.63 and 2 at 2.69 Å) and 7 Pt at 2.71 to 2.81 Å [cuboctahedron]", "Pt5 and Pt6": "7 Ni at 2.57 to 2.76 Å and 5 Pt at 2.71 to 2.77 Å [cuboctahedron]"}, "lowest_mixture_of_other_formulas": [{"formula": "Ni4Pt3", "space_group": "Immm", "share_of_atoms": 0.636, "formation_energy_eV_per_atom": -0.113, "structure_is_from": "Alexandria"}, {"formula": "Ni3Pt5", "space_group": "P4/mmm", "share_of_atoms": 0.364, "formation_energy_eV_per_atom": -0.125, "structure_is_from": "Alexandria"}], "energy_above_that_mixture_meV_per_atom": 23}, "measured": ["Measured on Pt0.5Ni0.5 (alloy, disordered fcc, Fm-3m): Sommerfeld coefficient 12.81 mJ/(K²·mol of atoms) (polycrystal, disordered, low-temperature specific heat).", "Measured on Pt0.5Ni0.5 (alloy, disordered fcc, Fm-3m): band gap 0 eV (a metal, no gap).", "Measured on NiPt (P4/mmm): formation enthalpy -19 kJ/mol (298 K, calorimetry).", "Measured on NiPt (P4/mmm): formation enthalpy -19 kJ/mol, or -0.096 eV/atom (298 K, calorimetry).", "Measured on Ni0.5Pt0.5 (alloy, Fm-3m): saturation moment per atom 0.22 μB (average moment per atom).", "Measured on NiPt (disordered, Fm-3m): saturation moment per atom 0.25 μB (disordered, vibrating sample magnetometer)."], "notes_on_the_results": {"notes": ["The crystal lies 37 meV per atom above another structure of this formula, one from the Materials Project in space group P4/mmm. That structure has a formation energy of −0.132 eV per atom and 13.1 Å³ per atom, and is listed with 2 atoms in its primitive cell. On its own mesh of k-points, that structure's gap is zero in r²SCAN. The Materials Project or the COD lists a sample in that space group."]}, "run_times": {"relaxation_and_ground_state": ["The learned potential PET-OMat, first guess at the structure, which DFT may not use (12 atoms): 15 s on 4 vCPUs (AMD EPYC).", "r²SCAN single point, 2 runs (12 atoms): 34 s (56 k-points, spin-polarised) and 36 s (270 k-points, light settings) on 4 vCPUs (AMD EPYC).", "r²SCAN single point, 54 runs (spin-polarised): from 21 s (12 atoms, 270 k-points, light settings) to 4.4 min (24 atoms, 160 k-points, light settings) on 16 vCPUs, summing to 57 min.", "r²SCAN relaxation, 7 runs (spin-polarised): from 49 s (12 atoms, 224 k-points, 5 steps) to 3.1 min (24 atoms, 324 k-points, 4 steps) on 16 vCPUs (AMD EPYC), summing to 12 min.", "r²SCAN single point with band energies, 2 runs (12 atoms, 648 k-points, bands at 203 k-points, spin-polarised): 1.8 min each on 16 vCPUs (AMD EPYC).", "r²SCAN single point with density of states (12 atoms, 120 k-points, 960-point k-mesh for the density of states, spin-polarised): 50 s on 16 vCPUs (AMD EPYC).", "r²SCAN+SOC single point with density of states (12 atoms, 120 k-points, 960-point k-mesh for the density of states): 2.5 min on 16 vCPUs (AMD EPYC).", "Together these used 20 vCPU-hours."]}}